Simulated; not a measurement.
{"material": "amorphous Fe₆₃Si₁₈B₁₂Nb₇", "nominal_atomic_percent": {"B": 12.0, "Fe": 63.0, "Nb": 7.0, "Si": 18.0}, "how_its_cells_were_made": "The learned potential PET-OMat-S 1.0 cooled 4 melts of about 100 atoms (starting temperature 2500 to 2800 K) at 67 to 76 K/ps, with its pressure corrected to DFT's, to 45% of their starting temperature, and then to 300 K in a few ps. VASP, in r²SCAN at one k-point, with collinear spin from a ferromagnetic start, then relaxed each glass's atoms and volume at 0 K. So fast a quench leaves more disorder than a real glass has, and the composition may really crystallise or unmix.", "cell": "Number 2 of 4. One cell's values scatter about the glass's.", "atoms_in_the_cell": {"B": 13, "Fe": 64, "Nb": 7, "Si": 18}, "structure": {"method": "A learned potential's quench, relaxed in r²SCAN by VASP.", "cubic_cell_side_angstrom": 10.518, "positions_angstrom": {"B": [[1.33, 7.88, 9.92], [6.93, 5.36, 6.59], [3.66, 2.72, 6.04], [2.11, 1.14, 8.94], [5.12, 4.14, 9.14], [1.48, 2.67, 8.17], [3.94, 9.88, 6.84], [4.84, 8.19, 0.5], [3.25, 2.93, 1.21], [6.42, 3.6, 10.29], [9.28, 4.19, 4.57], [0.89, 6.21, 2.06], [6.8, 4.26, 5.25]], "Fe": [[9.15, 0.11, 4.7], [4.82, 9.78, 4.67], [7.1, 4.79, 8.59], [0.77, 8.19, 1.26], [6.37, 4.7, 3.25], [4.88, 4.34, 1.3], [10.2, 3.97, 8.47], [0.88, 10.28, 10.46], [10.05, 6.12, 3.63], [1.09, 1.33, 4.41], [3.0, 9.06, 10.45], [5.26, 6.28, 10.03], [7.08, 1.41, 0.06], [1.51, 2.9, 10.21], [6.12, 2.29, 8.55], [7.67, 8.47, 8.41], [7.24, 2.46, 6.41], [0.08, 1.24, 8.47], [1.51, 3.09, 6.15], [5.11, 10.35, 0.4], [3.55, 2.95, 8.13], [9.7, 2.43, 5.7], [3.27, 4.67, 10.1], [2.54, 1.09, 6.87], [2.93, 3.2, 3.71], [4.29, 5.65, 7.84], [2.83, 6.92, 9.02], [3.83, 7.63, 3.94], [0.41, 6.73, 8.17], [7.13, 5.37, 0.8], [0.88, 5.71, 10.41], [4.22, 7.85, 6.41], [5.12, 1.17, 6.61], [7.61, 2.65, 4.09], [9.77, 8.08, 9.77], [1.45, 1.95, 2.02], [5.19, 3.0, 4.62], [8.09, 6.08, 4.98], [8.7, 4.48, 2.65], [5.38, 3.86, 6.86], [9.79, 1.58, 0.52], [4.9, 8.54, 8.88], [10.48, 7.67, 5.7], [5.47, 6.79, 2.17], [8.22, 0.35, 7.05], [4.64, 2.43, 10.35], [6.59, 8.17, 4.13], [8.66, 6.52, 7.35], [2.2, 4.52, 1.82], [1.91, 4.78, 8.04], [8.67, 3.68, 0.01], [8.77, 10.41, 9.56], [6.09, 9.39, 6.65], [5.49, 6.01, 5.2], [9.87, 9.09, 7.61], [4.09, 0.42, 8.76], [0.16, 10.38, 2.76], [9.6, 2.14, 2.96], [9.47, 6.5, 1.24], [1.91, 5.85, 4.1], [9.13, 8.42, 3.49], [3.32, 4.79, 5.73], [0.26, 5.19, 5.97], [0.63, 3.81, 3.8]], "Nb": [[2.77, 9.91, 2.54], [3.04, 6.91, 1.36], [7.13, 8.32, 0.58], [7.56, 0.24, 2.35], [2.14, 9.4, 5.27], [4.96, 1.55, 2.41], [1.95, 9.22, 8.01]], "Si": [[1.17, 7.97, 3.43], [3.46, 1.11, 4.62], [8.69, 4.29, 6.65], [6.75, 0.59, 4.9], [8.22, 8.52, 5.87], [7.72, 6.64, 2.72], [0.28, 0.34, 6.38], [2.97, 0.93, 0.44], [5.28, 9.17, 2.4], [8.5, 2.25, 8.59], [6.45, 10.38, 8.91], [9.39, 9.44, 1.13], [4.07, 5.26, 3.38], [7.17, 2.95, 1.79], [6.18, 7.01, 7.49], [2.14, 6.8, 6.51], [8.89, 5.93, 9.61], [0.03, 3.91, 1.41]]}}, "density": {"method": "The volume that VASP's r²SCAN gave after the learned potential's quench.", "known_error": "Against 31 measured amorphous metals it was 3% high on average, and its root-mean-square error in a change was 9%.", "g_per_cm3": 6.95}}